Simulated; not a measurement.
{"formula": "Pr2H2Br3Cl", "space_group": "P3m1", "property": "refractive index and optical absorption", "method": {"name": "r²SCAN+rVV10 by independent particles, moved to HSE06's gap, without excitons, local fields, phonons or spin–orbit coupling", "program": "our DFT code", "known_error": "We have no test with 4f electrons held in the core, and in our tests on 54 other crystals with direct gaps over 1.2 eV, it missed the refractive index measured below the gap by 3% on average."}, "notes": ["Local fields would lower the index and the absorption most for light polarised perpendicular to its layers. In our tests on four layered semiconductors, that index less the one within the layers was 0.2 to 0.6 too high, so a large birefringence may be half the real one, and a small one many times too small or of the wrong sign. The 4f electrons of Pr are held in the core, so every transition from or to them is missing, and the real crystal can absorb light below these onsets.", "The onsets rest on HSE06's gap, which is too narrow in such halides, and leave out excitons, which lower a real edge and so take back part of that error. In our tests on five, that gap lay from 1.5 eV under the measured edge of absorption to 0.3 above it.", "The remaining notes are on the crystal's structure and ground state.", "Pr is calculated as trivalent, with its 4f electrons held in the core, so their moment and levels are left out. Its PAW file is pslibrary's, regenerated with an added f projector that was set by agreement with VASP.", "The gap in r²SCAN+rVV10 is usually too narrow, but the 4f levels that are left out, above all Pr's and Tb's, can really lie inside a wide gap, and make the real one narrower still."], "structure": {"cell": {"a": 4.003, "c": 13.745}, "sites": [["Pr", "1a", 0, 0, 0], ["Pr", "1a", 0, 0, 0.4879], ["H", "1b", "1/3", "2/3", 0.4892], ["H", "1c", "2/3", "1/3", 1], ["Br", "1b", "1/3", "2/3", 0.1428], ["Br", "1b", "1/3", "2/3", 0.8572], ["Br", "1c", "2/3", "1/3", 0.6313], ["Cl", "1c", "2/3", "1/3", 0.3599]], "relaxed_in": "r²SCAN+rVV10", "starting_structure": "a calculated one from the Open Quantum Materials Database"}, "values": {"refractive_index_at_long_wavelengths": 2.05, "electronic_permittivity": 4.19, "refractive_index_at_589_nm": 2.11, "refractive_index_at_589_nm_by_polarisation": {"across c": 2.15, "along c": 2.02}, "birefringence_at_long_wavelengths": 0.11, "birefringence_at_589_nm": 0.128, "abbe_number": 25, "onset_of_direct_absorption_at_1_per_μm_eV": 4.78, "onset_above_band_gap_eV": 0.04, "onset_of_direct_absorption_at_10_per_μm_eV": 4.83, "direct_absorption_at_589_nm_per_μm": 0, "efficiency_of_an_ideal_solar_cell_0.5_μm_thick_by_direct_absorption_percent": 0.0}, "ground_state": {"method": "r²SCAN+rVV10", "program": "our DFT code", "energy_above_hull_meV_per_atom": 1, "magnetic_order_without_4f_moments": "none"}, "notes_on_the_results": {"notes": ["Every transition is moved up by 0.57 eV, which makes the least direct gap 4.78 eV, as in HSE06. The band gap in HSE06 is 4.73 eV, and without phonons nothing is absorbed between the two.", "The transition across r²SCAN+rVV10's least direct gap, at Γ, is allowed: its Kane energy 2|p|²/m is 6.83 eV, as a mean over polarisations (10 across c and 0.00 along c). That is summed over the 3 transitions within about 0.03 eV of the lowest.", "Some polarisation reaches 1 per μm at 4.78 eV, and at 5.00 eV all of them do, a spread of 0.23 eV. By axis, it is first reached at 4.78 eV across c and 5.00 eV along c.", "Up to 12 eV, the mean ε₂, smoothed by 0.1 eV, has peaks of 2.8 at 5.2 eV, 6.9 at 6.4 eV and 8.4 at 8.0 eV."]}, "run_times": {"this_property": ["Our DFT code, HSE06 single point with band energies (8 atoms, 36 k-points, bands at 2 k-points): 47 s on 16 vCPUs (Intel Xeon).", "Our DFT code, r²SCAN+rVV10 single point with independent-particle optics (8 atoms, 98 k-points, 72 bands, k·p interpolation between the k-points): 45 s on 4 vCPUs (Intel Xeon).", "Our DFT code, r²SCAN+rVV10 single point with independent-particle optics (8 atoms, 98 k-points, 1 k-point for the optics, 29 empty bands): 27 s on 4 vCPUs (Intel Xeon).", "Together these used 17 vCPU-minutes."]}}